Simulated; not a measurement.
{"formula": "W", "space_group": "Im-3m", "property": "relaxed structure and ground state", "method": {"name": "PBE0", "program": "dft", "in_general": "The crystal is relaxed with density functional theory in a plane-wave PAW code, using PBE0, a hybrid functional with a quarter of exact exchange, with spin. DFT starts from a learned potential's guess (PET-MAD or PET-OMat) where that lies near the starting structure, and from the starting structure too where the guess goes far. A few collinear magnetic orders are tried wherever a moment survives, and the relaxation keeps the starting symmetry unless such an order lowers it. All this is at 0 K, for perfectly ordered crystals, without zero-point energy, spin–orbit coupling, a Hubbard U or long-range dispersion forces. Here r²SCAN relaxes each crystal first and searches its magnetic orders. PBE0 then relaxes it again on a coarser k-mesh, and its energy is corrected to the usual mesh by the change that r²SCAN shows between the two. In HSE06, where we tested it, that leaves an error of about 2 meV per atom in an insulator, and up to 20 in a metal. Where both functionals give a crystal no moments and a gap of over 0.15 eV, and r²SCAN shows that the coarser mesh displaces its structure, that is corrected in the same way."}, "notes": ["PBE0 began from r²SCAN's result, and ran on a coarser k-mesh. Its energy is corrected to the usual mesh by the change that r²SCAN shows between the two, which in a metal leaves it uncertain by 5 to 20 meV per atom."], "structure": {"cell": {"a": 3.165}, "sites": [["W", "2a", 0, 0, 0]], "relaxed_in": "PBE0", "starting_structure": "a measured one from the Crystallography Open Database", "before_relaxation": {"space_group": "Im-3m", "cell": {"a": 3.165}, "sites": [["W", "2a", 0, 0, 0]]}}, "values": {"volume_Å3_per_atom": 15.85, "density_g_per_cm3": 19.26, "formation_energy_eV_per_atom": 0.0, "band_gap_eV": 0.0, "magnetic_order": "none"}, "measured": ["Measured at 298 K: a = 3.165 Å (Dubrovinsky and Saxena, Physics and Chemistry of Minerals, 1997; COD 9006486). The relaxed volume is the same."], "notes_on_the_results": {"notes": ["Relaxed W: space group Im-3m, 1 atom in the primitive cell, 15.85 Å³ per atom, 19.26 g/cm³", "Neighbours: W has 14 W (8 at 2.74 and 6 at 3.16 Å).", "Formation energy: 0.000 eV per atom, from bcc W (space group Im-3m).", "Magnetism: no moments. No lower state with moments came from a search in r²SCAN, or from a start with high spins in PBE0.", "r²SCAN had relaxed the crystal to 15.91 Å³ per atom.", "Band gap (PBE0): none, so it is a metal."]}, "run_times": {"this_calculation": ["r²SCAN single point, 5 runs (1 atom): from 1 s (9×9×9 k-mesh, spin-polarised) to 4 s (15×15×15 k-mesh, spin-polarised, light settings) on 4 vCPUs, summing to 10 s.", "r²SCAN relaxation, 2 runs (1 atom, 4 steps): 4 s (18×18×18 k-mesh) and 20 s (24×24×24 k-mesh) on 4 vCPUs.", "PBE0 single point, 3 runs (1 atom, 14×14×14 k-mesh): from 15 s to 42 s (spin-polarised) on 16 vCPUs, summing to 95 s.", "PBE0 relaxation (1 atom, 14×14×14 k-mesh, 4 steps): 52 s on 16 vCPUs (AMD EPYC).", "Together these used 41 vCPU-minutes."]}}